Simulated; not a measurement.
{"formula": "C6H6O6U", "space_group": "Pnnm", "property": "effective masses", "method": {"name": "r²SCAN+rVV10 without spin–orbit coupling or phonons, as the bare bands' conductivity masses, averaged over each edge's carriers at 300 K", "program": "The DFT code and BoltzTraP2 26.3.1"}, "notes": ["A carrier's mass is the harmonic mean over directions.", "The distance to the next band is the least at one k-point, among the states within 0.1 eV of the edge.", "A density-of-states mass gives the effective density of states at 300 K, and can lie under the conductivity mass where a band isn't parabolic.", "Values are capped at 50 mₑ. A heavier mass is only rough, and the interpolation's noise can make it far too light.", "In reality an actinide's 5f bands are much changed by spin–orbit coupling and by correlation, which are left out, so the figures for any edge that is made of them are only a rough guide.", "Coordinates of k are in the reciprocal axes of the conventional cell.", "The remaining notes are on the crystal's structure and ground state.", "The gap in r²SCAN+rVV10 is typically 20 to 30% too narrow, by our tests.", "With spin–orbit coupling a gap in r²SCAN+rVV10 is usually too narrow, so it needn't be nearer the real one than the gap without."], "caution": "Some of these results are doubtful; see the notes after them.", "structure": {"cell": {"a": 9.785, "b": 13.15, "c": 6.594}, "sites": [["U", "4g", 0.2167, 0.0249, 0], ["H", "4g", 0.0821, 0.3854, 0], ["H", "4g", 0.0969, 0.5654, 0], ["H", "4g", 0.1826, 0.742, 0], ["H", "4g", 0.3194, 0.2989, 0], ["H", "4g", 0.3671, 0.6909, 0], ["H", "4g", 0.4288, 0.414, 0], ["C", "4g", 0.0177, 0.1892, 0], ["C", "4g", 0.0272, 0.6291, 0], ["C", "4g", 0.0748, 0.7239, 0], ["C", "4g", 0.4208, 0.3319, 0], ["C", "4g", 0.4673, 0.7258, 0], ["C", "4g", 0.4702, 0.8377, 0], ["O", "4g", 0.0298, 0.9021, 0], ["O", "4g", 0.1456, 0.2002, 0], ["O", "4g", 0.3554, 0.8829, 0], ["O", "4g", 0.4182, 0.114, 0], ["O", "8h", 0.2139, 0.0251, 0.2687]], "relaxed_in": "r²SCAN+rVV10", "starting_structure": "a measured one from the Crystallography Open Database"}, "values": {"electron_mass_mₑ": "over 50", "electron_masses_by_direction_mₑ": {"along a": "over 50", "along b": "over 50", "along c": "over 50"}, "electron_density_of_states_mass_mₑ": 32, "effective_density_of_conduction_states_at_300_K_per_cm3": 4.5e+21, "conduction_bottom_at": "Γ", "distance_to_the_next_conduction_band_eV": 0.0, "hole_mass_mₑ": 4.5, "hole_masses_by_direction_mₑ": {"along c": 1.6, "along a": 39, "along b": 40}, "hole_density_of_states_mass_mₑ": 11, "effective_density_of_valence_states_at_300_K_per_cm3": 8.6e+20, "valence_top_at": "zone-boundary point k = (0.5, 0, 0)", "distance_to_the_next_valence_band_eV": 0.0}, "ground_state": {"method": "r²SCAN+rVV10", "program": "dft", "energy_above_hull_meV_per_atom": 230, "magnetic_order": "none"}, "notes_on_the_results": {"notes": ["The conduction band comes within 0.02 eV of its bottom at the zone-boundary point k = (0.5, 0, 0) too.", "Electrons, whose edge lies at Γ: 120 mₑ along a, 290 along b and 1500 along c, with a harmonic mean of 240. Their band comes within 0.02 eV of that edge at the zone-boundary point k = (0.5, 0, 0), where the gap counts as direct. Their density-of-states mass, with all bands and valleys, is 31.8 mₑ. At the edge's own wavevector, the next band lies 0.03 eV higher. Among the states within 0.1 eV of the edge, that vertical distance falls to zero.", "Two bands meet at the valence top, to within 5 meV.", "HSE06 puts the valence top at Γ, so the holes' masses may differ from these.", "With spin–orbit coupling the conduction bottom is at the zone-boundary point k = (0.5, 0, 0.5), so the electrons' masses may differ from these.", "The remaining notes are on the crystal's structure and ground state.", "Its volume ends 7% smaller and its cell's c ends 7% shorter than in the measured structure from which it began. The calculation leaves out thermal and zero-point expansion.", "The ground state's band edges weren't searched for again with spin–orbit coupling, so its gap with that may be too wide."], "on_the_method": {"known_error": "We have no test on bands as narrow as its electrons' and holes', whose masses depend strongly on the functional, and whose real carriers often hop as small polarons."}}, "run_times": {"this_property": ["r²SCAN+rVV10 single point with band energies, 6 runs (76 atoms, 12 k-points): from 12 s (bands at 21 k-points) to 3.1 min (bands at 132 k-points) on 16 vCPUs, summing to 9.6 min.", "BoltzTraP2, band interpolation and Boltzmann transport (76 atoms, 27 bands, 141 irreducible k-points): 5 s on 4 vCPUs (Intel Xeon).", "Together these used 2.6 vCPU-hours."]}}